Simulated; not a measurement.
{"formula": "La4Co3Ni", "space_group": "Pmm2", "property": "plasma frequency and Fermi velocity", "method": {"name": "r²SCAN", "program": "The DFT code and BoltzTraP2 26.3.1", "known_error": "In our tests on 28 metals, its plasma frequencies missed the measured ones by 13% in the median and were mostly too high, most of all in the magnets Fe and FeSn, at 1.7 and 2.6 times the measured."}, "notes": ["BoltzTraP2 interpolated the bands from 1063 irreducible k-points. The sums over the Fermi surface are at 300 K, without spin–orbit coupling. The plasma frequency is Drude's, unscreened. All electrons are taken to have one mean free path λ, which isn't calculated. Correlations that make electrons heavier are left out.", "These are the figures of the magnetic order that is given, and can change much with that order.", "The remaining notes are on the crystal's structure and ground state.", "r²SCAN puts the magnetic metals Cr, Fe and Co too low in energy beside many of their compounds, so one that has been made can seem unstable, most of all where that element is among its competing phases.", "r²SCAN can give a metal moments that are too large, or that the real one lacks, and can choose the wrong order."], "caution": "The crystal's structure or ground state is in some doubt; see the notes after the results.", "values": {"plasma_frequency_eV": 1.79, "rms_fermi_velocity_1e5_m_per_s": 2.1, "resistivity_times_mean_free_path_1e-16_ohm_m2": 35.0, "lowest_plasma_frequency_eV": 1.12, "highest_plasma_frequency_eV": 2.42, "resistivity_times_mean_free_path_along_best_axis_1e-16_ohm_m2": 20.6, "resistivity_times_mean_free_path_along_worst_axis_1e-16_ohm_m2": 72.0}, "structure": {"cell": {"a": 4.017, "b": 3.921, "c": 12.424}, "sites": [["La", "1a", 0, 0, 0], ["La", "1b", 0, 0.5, 0.2656], ["La", "1c", 0.5, 0, 0.4949], ["La", "1d", 0.5, 0.5, 0.7668], ["Co", "1a", 0, 0, 0.6752], ["Co", "1b", 0, 0.5, 0.5871], ["Co", "1c", 0.5, 0, 0.1832], ["Ni", "1d", 0.5, 0.5, 0.072]], "relaxed_in": "r²SCAN", "starting_structure": "a calculated one from the Alexandria database"}, "ground_state": {"method": "r²SCAN", "program": "dft", "energy_above_hull_meV_per_atom": 100, "magnetic_order": "antiferromagnetic"}, "notes_on_the_results": {"notes": ["The plasma frequency is 2.42 eV along b, 1.58 along a and 1.12 along c, with a root mean square of 1.79. On their own k-mesh, these sums have 0.68 states per eV and atom at the Fermi level.", "The resistivity times λ is 20.6 × 10⁻¹⁶ Ω m² along b, 43.0 along a and 72.0 along c, with a harmonic mean of 35.0.", "The remaining notes are on the crystal's structure and ground state.", "In its magnetic order, a distortion strains the crystal by up to 0.2% and shifts atoms by up to 0.01 Å, which is averaged out in the structure that is given."]}, "run_times": {"this_property": ["r²SCAN single point with band energies, 10 runs (16 atoms, 216 k-points, spin-polarised): from 92 s (bands at 61 k-points) to 5.6 min (bands at 320 k-points) on 16 vCPUs (AMD EPYC), summing to 31 min.", "BoltzTraP2, band interpolation and Boltzmann transport, 4 runs (16 atoms): from 4 s (26 bands, 61 irreducible k-points) to 9 s (26 bands, 1,063 irreducible k-points) on 4 vCPUs (AMD EPYC), summing to 24 s.", "Together these used 8.2 vCPU-hours."]}}